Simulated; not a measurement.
{"formula": "LuNiGa2", "space_group": "Cmcm", "property": "electric field gradients and quadrupole couplings", "method": {"name": "r²SCAN", "program": "our DFT code", "known_error": "In our tests on 74 crystals, 83 quadrupole couplings of various elements lay typically 10% from the measured ones, and within 25% four times in five, though small ones can be far off."}, "notes": ["The gradients are for atoms at rest. Vzz is the tensor's principal value of largest size. A coupling is the size of eQVzz/h, for the isotope's tabulated quadrupole moment Q (Stone, IAEA, INDC(NDS)-0833, 2021).", "Spin–orbit coupling is left out, which can move the gradients at and beside Lu. In our tests it moved some heavy elements' by next to nothing, and Bi's in Bi₂Se₃ by over half.", "The gradient at Ni is less sure than the known error says. In our repeats of gradients over 0.3 × 10²¹ V/m² that passed our other checks, our DFT code's and VASP's sizes differed by over a quarter at 17 of 48 sites of Ni and 12 of 44 of Ir, against 4% of all others."], "caution": "Some of these results are doubtful; see the notes after them.", "structure": {"cell": {"a": 4.061, "b": 9.787, "c": 6.532}, "sites": [["Lu", "4c", 0, 0.0736, 0.25], ["Ni", "4c", 0, 0.7909, 0.25], ["Ga", "8f", 0, 0.3586, 0.0531]], "relaxed_in": "r²SCAN", "starting_structure": "a calculated one from the Materials Project"}, "values": {"sites": {"Lu": {"Vzz_1e21_V_per_m2": -11.3, "asymmetry": 0.86, "isotope": "175Lu", "quadrupole_coupling_size_MHz": 952, "highest_NQR_line_MHz": 188}, "Ni": {"Vzz_1e21_V_per_m2": 3.11, "asymmetry": 0.5, "isotope": "61Ni", "quadrupole_coupling_size_MHz": 12.2, "highest_NQR_line_MHz": 6.34}, "Ga": {"Vzz_1e21_V_per_m2": 5.95, "asymmetry": 0.07, "Vzz_axis": "along b", "isotope": "69Ga", "quadrupole_coupling_size_MHz": 24.6, "highest_NQR_line_MHz": 12.3}}}, "ground_state": {"method": "r²SCAN", "program": "our DFT code", "energy_above_hull_meV_per_atom": 0, "magnetic_order": "none"}, "notes_on_the_results": {"notes": ["Among the atoms of Ga, Vzz lies along 2 different directions.", "By Löwdin's projections, Ga's p orbital along the axis of Vzz holds 0.72 electrons, and the two across it 0.84 each on average. These counts move charge from anions to cations, so they compare only between sites with like neighbours, and to about 0.03 electron. In our tests an imbalance of under 0.2 electron followed the gradient poorly.", "At Lu and Ni, a coarser mesh of k-points may change the gradient by up to a quarter, or by 0.04 × 10²¹ V/m² where it is small.", "Where the asymmetry is near 1, Vzz's sign and axis say little.", "The remaining notes are on the crystal's structure and ground state.", "Learned potentials relaxed some other structures of this formula and put them higher, and DFT didn't calculate them, so one may still be lower."]}, "run_times": {"this_property": ["Our DFT code, r²SCAN single point with electric field gradients, 2 runs (8 atoms): 28 s (1,536 k-points) and 44 s (3,240 k-points) on 16 vCPUs (AMD EPYC).", "Our DFT code, r²SCAN single point (8 atoms, 750 k-points): 55 s on 4 vCPUs (AMD EPYC).", "Together these used 23 vCPU-minutes."]}}